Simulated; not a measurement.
{"formula": "Ti2CoNiIr2Al2", "space_group": "P-4m2", "property": "orbital make-up of the electronic states", "method": {"name": "r²SCAN, with Löwdin's projections of the states", "program": "our DFT code", "known_error": "In our tests on 61 crystals, our DFT code and VASP agreed within 0.05 eV on a centre and 1 point on a share nine times in ten, but another choice of orbitals often changes a share by 10 to 60% of itself, and typically moves a centre by 0.1 eV, or by 0.3 for an early metal's d and 0.7 for a metal's p."}, "notes": ["Our DFT code projects the states on free atoms' orbitals, made orthogonal by Löwdin's method, and our own script averages over energy, so counts and shares are approximate.", "A shell's centre is the mean energy of the middle 80% of its filled states, over all its element's atoms, and its marks are the means around their 10% and 90% points. Its count includes its share of the bonds, so a formally empty shell has one too.", "Energies are from the Fermi level, and states are counted down to −12 eV, or −17 for Ti 3d and Al 3p. A shell may have gaps between its marks, so its centre is a mean and needn't be a level. Weight in a distant band can pull a mark far out, and the centre too.", "Densities of states are of both spins, and are converged to about 5%, except beside narrow peaks and in dips. Those at the Fermi level are averaged over about 0.1 eV, so beside a steep edge they take in its tail.", "The rest of the states lies in shells that aren't named, such as most elements' outer s, or in no orbital, as between the atoms. Most metals' empty p shells aren't projected on, so their neighbours' counts and shares take in part of that weight.", "These states are calculated without spin–orbit coupling, which would split Ir 5d.", "The remaining notes are on the crystal's structure and ground state.", "r²SCAN can give a metal moments that are too large, or that the real one lacks, and can choose the wrong order."], "values": {"filled_shells": {"Ti 3d": {"electrons_per_atom": 2.9, "centre_eV": -2.95, "lower_mark_eV": -5.7, "upper_mark_eV": -0.8}, "Co 3d": {"electrons_per_atom": 7.8, "centre_eV": -2.45, "lower_mark_eV": -4.4, "upper_mark_eV": -1.3}, "Ni 3d": {"electrons_per_atom": 8.9, "centre_eV": -2.27, "lower_mark_eV": -3.9, "upper_mark_eV": -1.0}, "Ir 5d": {"electrons_per_atom": 8.1, "centre_eV": -3.78, "lower_mark_eV": -5.5, "upper_mark_eV": -1.9}, "Al 3p": {"electrons_per_atom": 2.5, "centre_eV": -4.09, "lower_mark_eV": -6.7, "upper_mark_eV": -1.2}}, "states_at_the_fermi_level_per_eV_per_atom": 0.45, "mean_states_per_eV_per_atom_in_ranges_from_the_fermi_level": {"−1.5 to 0 eV": 0.51, "−0.3 to 0 eV": 0.45, "0 to 0.3 eV": 0.55, "0 to 1.5 eV": 0.68}, "shares_at_the_fermi_level_percent": {"Ti 3d": 32, "Ni 3d": 22, "Ir 5d": 16, "Al 3p": 13, "Co 3d": 8, "the rest": 8}, "states_at_the_fermi_level_per_eV_per_atom_of_its_element": {"Ti 3d": 0.59, "Co 3d": 0.29, "Ni 3d": 0.8, "Ir 5d": 0.29, "Al 3p": 0.24}}, "structure": {"cell": {"a": 4.24, "c": 6.002}, "sites": [["Ti", "2g", 0, 0.5, 0.2487], ["Co", "1a", 0, 0, 0], ["Ni", "1c", 0.5, 0.5, 0.5], ["Ir", "1b", 0.5, 0.5, 0], ["Ir", "1d", 0, 0, 0.5], ["Al", "2g", 0, 0.5, 0.7502]], "relaxed_in": "r²SCAN", "starting_structure": "a calculated one from the Open Quantum Materials Database"}, "ground_state": {"method": "r²SCAN", "program": "our DFT code", "energy_above_hull_meV_per_atom": 0, "magnetic_order": "antiferromagnetic"}, "notes_on_the_results": {"notes": ["Within 1.5 eV of the Fermi level the density of states, per eV and atom and averaged over about 0.1 eV, is highest (1.54) at −1.45 eV. It stays above half of that from −2.83 to −1.27 eV, which reaches beyond those 1.5 eV. Within 1.5 eV of the Fermi level it is lowest (0.098) at +0.80 eV."]}, "run_times": {"this_property": ["Our DFT code, r²SCAN single point with density of states (16 atoms, 6×6×6 k-mesh, 11×11×11 k-mesh for the density of states, spin-polarised): 99 s on 16 vCPUs (AMD EPYC)."]}}